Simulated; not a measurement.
{"material": "amorphous Ga₀.₅Si₀.₅O₁.₂₇N₀.₃₂ on 4H-SiC", "family": "amorphous insulators on GaN and silicon carbide", "design": {"channel": "4H-SiC", "host": "Si", "guest": "Ga", "share": 0.5, "nitrogen": 0.2}, "what": "one cell of amorphous Ga₀.₅Si₀.₅O₁.₂₇N₀.₃₂", "formula": "Ga24N16O60Si24", "method": "Quenched from the melt with the learned potential PET-MAD, which also gave the vibrations, and relaxed with its cell in r²SCAN (our DFT code). The gap with vibrations is from one snapshot, so its difference from the gap at rest is noisy. A gap is at Γ. It passes over one filled level for every 20 anions, and up to as many empty ones that are spread over fewer than ten atoms. The optical permittivity is from r²SCAN in VASP.", "check_against_measurements": {"summary": "Barriers for holes were compared with 18 photoemission values from three groups, mostly of simple oxides on GaN. A change of insulator within one group's values was 0.63 eV off, against 1.03 eV for predicting no change, but among the metal oxides alone it was hardly better than predicting no change. Barriers for electrons failed the same check (1.6 eV off, no better than no change), and oxynitrides, the interface's own dipole and the other properties are unchecked.", "properties": {"barrier for holes": {"bar": "missed, with an error in a change of 0.63 eV, where 0.5 was allowed and predicting no change gives 1.03", "least_change_taken_as_resolved": "0.65 eV"}}, "failed": {"barrier for electrons": "an error in a change of 1.63 eV, against a bar of 0.50 and 1.60 for predicting no change"}}, "known_limit": "Against 12 measured cases on GaN and SiC, ten of this method's conduction edges were within about 0.8 eV, as often high as low. MgO's was about 3 eV too low, and that of an oxide of Al and Ti 1.5 eV too high. So a change in the barrier for electrons between insulators was no better than predicting none.", "caveats": ["By our own rule, a cell is partly crystallised if its cations' strongest Bragg peak is over half a perfect crystal's. Glassy ones have 0.15 to 0.4 of it, and some lie between.", "The hybrid's gaps of these glasses can miss those of real films by about 2 eV either way. Silica's is 9.9 eV against a measured 8.9 (Afanas'ev and Stesmans, 2000), and MgO's barriers on GaN are 2.3 eV for holes and 0.1 for electrons, against a measured 1.2 and 2.8 (Supardan and colleagues, 2019)."], "quench_ps": 14.1, "partly_crystallised": false, "density_g_cm3": 3.464, "optical_permittivity_zz": 2.944, "gap_ev": {"r2scan": 2.932, "hse06": 3.928, "dielectric_dependent_pbe0": 5.48, "dielectric_dependent_pbe0_with_vibrations": 5.391}, "cations": {"Ga": {"anions_around": 3.875, "median_bond_angstrom": 1.866}, "Si": {"anions_around": 4.0, "median_bond_angstrom": 1.642}}, "largest_force_left_ev_angstrom": 0.034, "structure_from_learned_potential": {"lattice_angstrom": [[11.982, 0.0, 0.0], [0.0, 11.982, 0.0], [0.0, 0.0, 11.982]], "sites_fractional": [["O", 0.0667, 0.4841, 0.4485], ["O", 0.0023, 0.689, 0.4789], ["O", 0.1886, 0.4035, 0.2832], ["N", 0.7476, 0.1459, 0.8158], ["Ga", 0.4147, 0.1343, 0.5371], ["O", 0.4104, 0.4166, 0.248], ["Ga", 0.0928, 0.0959, 0.4165], ["O", 0.9382, 0.4383, 0.0666], ["Ga", 0.3776, 0.0442, 0.8777], ["O", 0.9094, 0.7588, 0.0661], ["O", 0.4093, 0.1181, 0.3856], ["O", 0.1477, 0.3264, 0.6947], ["Si", 0.8191, 0.7642, 0.1641], ["N", 0.3786, 0.9034, 0.9449], ["Ga", 0.5779, 0.6957, 0.1492], ["O", 0.6589, 0.3337, 0.7311], ["Ga", 0.2344, 0.5902, 0.0075], ["Ga", 0.3394, 0.5171, 0.4791], ["Ga", 0.0136, 0.2712, 0.7583], ["Ga", 0.476, 0.8721, 0.2834], ["Si", 0.5758, 0.7357, 0.8052], ["O", 0.2595, 0.4691, 0.0868], ["Si", 0.1977, 0.2877, 0.5686], ["Si", 0.8808, 0.3693, 0.169], ["O", 0.0929, 0.8498, 0.2969], ["Ga", 0.2853, 0.8474, 0.0462], ["Si", 0.7692, 0.2877, 0.7907], ["O", 0.9572, 0.0525, 0.106], ["Ga", 0.6354, 0.9367, 0.5039], ["O", 0.5553, 0.0201, 0.2571], ["O", 0.5527, 0.8518, 0.1386], ["Si", 0.5319, 0.3644, 0.2061], ["O", 0.6384, 0.01, 0.0002], ["N", 0.9297, 0.5743, 0.8824], ["O", 0.7429, 0.0019, 0.4217], ["O", 0.7746, 0.8875, 0.1859], ["Si", 0.9932, 0.5672, 0.5314], ["Ga", 0.5237, 0.8891, 0.9884], ["O", 0.0698, 0.973, 0.4953], ["O", 0.2683, 0.3934, 0.5221], ["O", 0.184, 0.0558, 0.3058], ["O", 0.0445, 0.1387, 0.8085], ["Si", 0.5781, 0.341, 0.6246], ["Si", 0.1301, 0.0379, 0.793], ["N", 0.3208, 0.8576, 0.2807], ["O", 0.6584, 0.5802, 0.6169], ["O", 0.9598, 0.2606, 0.2013], ["N", 0.5272, 0.0541, 0.8136], ["O", 0.3782, 0.1347, 0.9977], ["O", 0.6302, 0.3825, 0.3017], ["N", 0.7976, 0.3704, 0.9008], ["Ga", 0.7852, 0.0672, 0.6896], ["Si", 0.1385, 0.5167, 0.3373], ["O", 0.7683, 0.3101, 0.1306], ["O", 0.0777, 0.2369, 0.5025], ["N", 0.7225, 0.656, 0.1493], ["O", 0.7804, 0.109, 0.2291], ["O", 0.8614, 0.5193, 0.5318], ["N", 0.0668, 0.9404, 0.7108], ["Si", 0.5497, 0.9653, 0.7073], ["N", 0.457, 0.6046, 0.5218], ["Si", 0.5243, 0.5663, 0.6422], ["Ga", 0.319, 0.699, 0.2476], ["Si", 0.1968, 0.9269, 0.2643], ["O", 0.488, 0.4368, 0.6584], ["Si", 0.7269, 0.5179, 0.5193], ["O", 0.6021, 0.2262, 0.9595], ["N", 0.6869, 0.9475, 0.6591], ["Ga", 0.0567, 0.6074, 0.7964], ["O", 0.7052, 0.7273, 0.7704], ["O", 0.511, 0.2287, 0.2045], ["N", 0.6648, 0.3877, 0.5166], ["O", 0.0463, 0.5578, 0.6545], ["N", 0.8946, 0.838, 0.8374], ["O", 0.0983, 0.9545, 0.9089], ["O", 0.2849, 0.311, 0.9156], ["Si", 0.6287, 0.1131, 0.8966], ["O", 0.2888, 0.2658, 0.1427], ["Ga", 0.7818, 0.579, 0.273], ["Ga", 0.0194, 0.7265, 0.3334], ["Ga", 0.7993, 0.8313, 0.7127], ["Si", 0.2771, 0.2182, 0.0159], ["O", 0.5693, 0.419, 0.0898], ["N", 0.9074, 0.0861, 0.6], ["O", 0.8913, 0.8615, 0.5939], ["Ga", 0.6809, 0.3439, 0.0123], ["Si", 0.9184, 0.1329, 0.2018], ["O", 0.5125, 0.8395, 0.7413], ["Ga", 0.8809, 0.7118, 0.9267], ["O", 0.9449, 0.0897, 0.335], ["N", 0.8094, 0.2388, 0.4219], ["Ga", 0.1846, 0.3908, 0.8483], ["O", 0.5676, 0.8306, 0.415], ["O", 0.6104, 0.1883, 0.3912], ["O", 0.104, 0.7461, 0.8388], ["Ga", 0.911, 0.2303, 0.5412], ["Si", 0.5134, 0.1418, 0.3068], ["O", 0.504, 0.6292, 0.7595], ["Ga", 0.5438, 0.6694, 0.4075], ["O", 0.5165, 0.2286, 0.5962], ["N", 0.4774, 0.6815, 0.2664], ["Si", 0.9165, 0.4435, 0.9324], ["O", 0.0262, 0.3746, 0.872], ["O", 0.5729, 0.7501, 0.9405], ["Si", 0.6813, 0.3043, 0.403], ["O", 0.2591, 0.0636, 0.7829], ["Si", 0.0324, 0.8583, 0.8213], ["O", 0.6925, 0.5925, 0.4053], ["O", 0.2714, 0.1762, 0.568], ["O", 0.4946, 0.0004, 0.583], ["Ga", 0.0927, 0.0356, 0.0451], ["N", 0.2732, 0.7042, 0.0954], ["O", 0.0776, 0.6039, 0.2586], ["Si", 0.2871, 0.3902, 0.1894], ["Ga", 0.6741, 0.9918, 0.155], ["O", 0.8732, 0.7152, 0.2825], ["O", 0.1893, 0.5426, 0.8668], ["O", 0.8765, 0.2986, 0.6924], ["Si", 0.9835, 0.9611, 0.596], ["O", 0.186, 0.9416, 0.1232], ["O", 0.258, 0.5887, 0.3688], ["O", 0.1542, 0.1639, 0.0076], ["O", 0.8633, 0.4534, 0.2739], ["Si", 0.806, 0.1046, 0.3701]]}, "structure_after_r2scan": {"lattice_angstrom": [[11.676, -0.245, 0.01], [-0.245, 12.226, 0.06], [0.01, 0.06, 11.865]], "sites_fractional": [["O", 0.0667, 0.487, 0.4472], ["O", 0.0144, 0.6903, 0.4841], ["O", 0.1785, 0.414, 0.2697], ["N", 0.7534, 0.145, 0.8158], ["Ga", 0.4127, 0.1241, 0.542], ["O", 0.4092, 0.4133, 0.2516], ["Ga", 0.0955, 0.0957, 0.417], ["O", 0.9489, 0.4365, 0.068], ["Ga", 0.3752, 0.0498, 0.8823], ["O", 0.9231, 0.7614, 0.0743], ["O", 0.4066, 0.1008, 0.3907], ["O", 0.1583, 0.3283, 0.6915], ["Si", 0.8233, 0.7675, 0.1671], ["N", 0.3719, 0.9107, 0.9471], ["Ga", 0.5738, 0.7007, 0.1318], ["O", 0.6605, 0.3278, 0.7331], ["Ga", 0.2411, 0.5961, 0.003], ["Ga", 0.3428, 0.5111, 0.4679], ["Ga", 0.023, 0.2725, 0.7636], ["Ga", 0.4772, 0.8707, 0.2829], ["Si", 0.5606, 0.7294, 0.8146], ["O", 0.2797, 0.4786, 0.0786], ["Si", 0.2023, 0.2837, 0.5649], ["Si", 0.8848, 0.3713, 0.1722], ["O", 0.0838, 0.8559, 0.2947], ["Ga", 0.2725, 0.8512, 0.0461], ["Si", 0.7743, 0.2845, 0.7896], ["O", 0.955, 0.0657, 0.1051], ["Ga", 0.6332, 0.9306, 0.5111], ["O", 0.5545, 0.0198, 0.2559], ["O", 0.5583, 0.8569, 0.1378], ["Si", 0.529, 0.3573, 0.2076], ["O", 0.6446, 0.0062, 0.9988], ["N", 0.9402, 0.5738, 0.8881], ["O", 0.735, 0.0035, 0.4226], ["O", 0.7832, 0.8891, 0.1864], ["Si", 0.9982, 0.5687, 0.5327], ["Ga", 0.5186, 0.8921, 0.989], ["O", 0.0692, 0.9715, 0.492], ["O", 0.2753, 0.3835, 0.5069], ["O", 0.1856, 0.0578, 0.3031], ["O", 0.0392, 0.1356, 0.7968], ["Si", 0.5753, 0.3388, 0.628], ["Si", 0.1283, 0.0404, 0.7892], ["N", 0.3172, 0.8589, 0.2772], ["O", 0.6609, 0.5784, 0.6207], ["O", 0.9632, 0.2671, 0.209], ["N", 0.5273, 0.0509, 0.8166], ["O", 0.3756, 0.1421, 0.9995], ["O", 0.6304, 0.3777, 0.3024], ["N", 0.8049, 0.3663, 0.9002], ["Ga", 0.786, 0.0628, 0.6927], ["Si", 0.1348, 0.5221, 0.3317], ["O", 0.7706, 0.3079, 0.1323], ["O", 0.0788, 0.2364, 0.4999], ["N", 0.7221, 0.6606, 0.1424], ["O", 0.7775, 0.1111, 0.2312], ["O", 0.8621, 0.5236, 0.5317], ["N", 0.0648, 0.9406, 0.7088], ["Si", 0.5438, 0.9586, 0.7151], ["N", 0.4589, 0.5993, 0.5199], ["Si", 0.5224, 0.5619, 0.6435], ["Ga", 0.3136, 0.7029, 0.245], ["Si", 0.1946, 0.931, 0.2639], ["O", 0.4873, 0.433, 0.6637], ["Si", 0.7247, 0.5184, 0.5184], ["O", 0.6051, 0.217, 0.9634], ["N", 0.6836, 0.9407, 0.6678], ["Ga", 0.0657, 0.6133, 0.7951], ["O", 0.6937, 0.7259, 0.7844], ["O", 0.4998, 0.225, 0.2094], ["N", 0.6621, 0.3879, 0.5175], ["O", 0.0539, 0.5564, 0.6559], ["N", 0.8961, 0.8267, 0.8418], ["O", 0.0979, 0.958, 0.908], ["O", 0.2941, 0.3175, 0.9081], ["Si", 0.6334, 0.1093, 0.8986], ["O", 0.2775, 0.2756, 0.1357], ["Ga", 0.7776, 0.5788, 0.2663], ["Ga", 0.0188, 0.729, 0.3366], ["Ga", 0.7945, 0.8262, 0.7205], ["Si", 0.276, 0.226, 0.0089], ["O", 0.568, 0.4089, 0.0881], ["N", 0.9043, 0.0801, 0.5935], ["O", 0.8835, 0.8571, 0.5944], ["Ga", 0.6826, 0.3381, 0.0119], ["Si", 0.919, 0.1407, 0.2045], ["O", 0.502, 0.8353, 0.7549], ["Ga", 0.8906, 0.7051, 0.9382], ["O", 0.9445, 0.0954, 0.338], ["N", 0.8092, 0.239, 0.4263], ["Ga", 0.1996, 0.4017, 0.8395], ["O", 0.5654, 0.8274, 0.4179], ["O", 0.6081, 0.1867, 0.3928], ["O", 0.1124, 0.7519, 0.8384], ["Ga", 0.9156, 0.2263, 0.5434], ["Si", 0.5098, 0.1351, 0.3084], ["O", 0.4922, 0.624, 0.7596], ["Ga", 0.5438, 0.6692, 0.4017], ["O", 0.5107, 0.2269, 0.5993], ["N", 0.4761, 0.6872, 0.2593], ["Si", 0.9259, 0.4427, 0.9331], ["O", 0.0376, 0.3787, 0.8714], ["O", 0.5479, 0.7412, 0.9531], ["Si", 0.6811, 0.303, 0.4061], ["O", 0.2611, 0.07, 0.7795], ["Si", 0.0353, 0.8576, 0.8212], ["O", 0.6891, 0.5898, 0.4025], ["O", 0.2675, 0.1709, 0.565], ["O", 0.4894, 0.9935, 0.5899], ["Ga", 0.091, 0.0413, 0.043], ["N", 0.2628, 0.7096, 0.0933], ["O", 0.0753, 0.6122, 0.2575], ["Si", 0.2854, 0.3969, 0.1835], ["Ga", 0.6781, 0.9873, 0.157], ["O", 0.8681, 0.7155, 0.289], ["O", 0.203, 0.5501, 0.8591], ["O", 0.8847, 0.2952, 0.6911], ["Si", 0.979, 0.958, 0.5929], ["O", 0.1816, 0.9485, 0.1219], ["O", 0.2606, 0.5889, 0.3633], ["O", 0.15, 0.1688, 0.9935], ["O", 0.8624, 0.4585, 0.2715], ["Si", 0.8015, 0.1079, 0.3742]]}, "run_times": ["r²SCAN and HSE06 on the channel's crystal in our DFT code (8 atoms): 8 s on 16 vCPUs (Intel Xeon).", "melt, quench and vibrations of the glass with PET-MAD, 6 runs (124 atoms): 2,736 to 2,881 s each on 4 vCPUs (AMD EPYC).", "r²SCAN relaxation of the glass in our DFT code, 6 runs (124 atoms): 181 to 473 s each on 16 vCPUs (AMD EPYC, Intel Xeon).", "levels of the glass in our DFT code, once with HSE06 and twice with dielectric-dependent PBE0, 6 runs (124 atoms): 323 to 810 s each on 16 vCPUs (AMD EPYC, Intel Xeon).", "melt and quench of the insulator on the channel with PET-MAD, 10 runs (293 atoms): 698 to 1,502 s each on 16 vCPUs (AMD EPYC, Intel Xeon).", "r²SCAN relaxation of the stack in our DFT code, 10 runs (389 atoms): 133 to 384 s each on 16 vCPUs (AMD EPYC, Intel Xeon)."]}